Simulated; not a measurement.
{"formula": "GdAgSe2", "space_group": "I4_1md", "property": "phonon spectrum", "method": {"name": "harmonic phonons by finite displacements in r²SCAN+rVV10", "program": "Our DFT code for the forces and phonopy 4.13 for the interpolation, with our own scripts for the force constants and sums", "known_error": "In our tests of r²SCAN, 11 of 136 crystals with a measured structure had an imaginary mode, and in 7 crystals whose lowest mode was at 20i to 73i cm⁻¹, VASP's lay within 9 cm⁻¹ of it."}, "notes": ["The force constants are from frozen waves at 6 distinct wavevectors, on a superlattice that is at least 11 Å across.", "Its magnetic state has less symmetry than its space group, as has any distortion that comes with it, which can split modes, and where it makes two kinds of one named point, the softer is listed.", "The LO–TO splitting is from Born charges and ε∞ found by perturbation theory in our DFT code with PBEsol, on the crystal as relaxed in PBEsol, so the longitudinal modes and the highest frequency are less sure than the rest.", "The optical frequencies at Γ are without the shift of the longitudinal modes.", "The zone's boundary is listed only where a wave doubles the cell.", "The dispersion's lines are in the reciprocal axes of the conventional cell, and run from Γ up to the wave that doubles the primitive cell. A point with * is interpolated, which is least sure for the lowest branches, and can make a real mode imaginary. At ζ = 0 the longitudinal modes have their shift for that direction. The moments make some equivalent directions unlike. Each line is only one of those, and its indices don't say which.", "A negative frequency is an imaginary one.", "Wavevectors q are in the reciprocal axes of the conventional cell.", "The remaining notes are on the crystal's structure and ground state.", "r²SCAN+rVV10 can choose the wrong magnetic order, or give one to a crystal that really has none."], "caution": "Some of these results are doubtful; see the notes after them.", "structure": {"cell": {"a": 5.7, "c": 12.107}, "sites": [["Ag", "4a", 0, 0, 0], ["Gd", "4a", 0, 0, 0.4749], ["Se", "4a", 0, 0, 0.2359], ["Se", "4a", 0, 0, 0.712]], "relaxed_in": "r²SCAN+rVV10", "starting_structure": "a calculated one from the Materials Project"}, "values": {"has_imaginary_modes": true, "most_imaginary_frequency_cm-1": -44, "most_imaginary_at": "q = (1/2, 1/2, 0)", "highest_frequency_cm-1": 211, "optical_frequencies_at_gamma_cm-1": [-18, -18, -12, -12, 37, 39, 56, 56, 94, 95, 95, 105, 105, 134, 139, 142, 163, 178, 178, 186, 186], "highest_longitudinal_frequency_at_gamma_cm-1": 211, "frequencies_at_zone_boundary_cm-1": {"q = (1/2, 1/2, 0)": [-44, -44, 31, 31, 53, 53, 64, 64, 65, 65, 118, 118, 119, 119, 123, 123, 143, 143, 158, 158, 166, 166, 205, 205], "q = (0, 0, 1)": [-21, -21, -11, -11, 23, 23, 32, 32, 56, 56, 72, 72, 96, 96, 105, 105, 142, 142, 166, 166, 174, 174, 188, 188], "q = (1/2, 0, 1/2)": [2, 17, 23, 29, 33, 50, 57, 60, 65, 79, 94, 97, 106, 114, 115, 120, 135, 141, 154, 158, 174, 185, 192, 197]}, "dispersion_cm-1": {"(ζ, 0, 0)": {"ζ = 0": [-18, -18, -12, -12, 0, 0, 0, 37, 39, 56, 56, 94, 95, 102, 105, 121, 134, 139, 142, 163, 178, 186, 186, 211], "ζ = 1/4*": [-13, 10, 20, 21, 30, 34, 43, 46, 58, 66, 91, 97, 100, 101, 110, 113, 138, 141, 143, 161, 176, 186, 188, 207], "ζ = 1/2*": [1, 17, 28, 29, 33, 48, 59, 60, 65, 78, 94, 96, 106, 114, 115, 121, 139, 143, 148, 159, 174, 185, 192, 197], "ζ = 3/4*": [-14, 8, 27, 29, 32, 35, 44, 58, 59, 69, 81, 91, 99, 101, 106, 109, 140, 142, 153, 160, 174, 187, 190, 193], "ζ = 1": [-21, -21, -11, -11, 23, 23, 32, 32, 56, 56, 72, 72, 96, 96, 105, 105, 142, 142, 166, 166, 174, 174, 188, 188]}, "(ζ, ζ, 0)": {"ζ = 0": [-18, -18, -12, -12, 0, 0, 0, 37, 39, 56, 56, 94, 95, 102, 105, 121, 134, 139, 142, 163, 178, 186, 186, 211], "ζ = 1/8*": [-10, 11, 15, 20, 23, 34, 37, 39, 43, 69, 70, 92, 95, 98, 110, 121, 136, 141, 142, 161, 176, 184, 189, 210], "ζ = 1/4*": [13, 20, 26, 35, 42, 44, 46, 60, 79, 80, 84, 94, 95, 99, 119, 120, 141, 141, 146, 159, 172, 179, 195, 209], "ζ = 3/8*": [-26, -23, 29, 35, 50, 53, 56, 62, 66, 72, 105, 110, 113, 114, 121, 123, 141, 146, 152, 159, 168, 171, 201, 207], "ζ = 1/2": [-44, -44, 31, 31, 53, 53, 64, 64, 65, 65, 118, 118, 119, 119, 123, 123, 143, 143, 158, 158, 166, 166, 205, 205]}, "(0, 0, ζ)": {"ζ = 0": [-18, -18, -12, -12, 0, 0, 0, 37, 44, 56, 56, 94, 95, 95, 105, 105, 139, 142, 163, 178, 178, 178, 186, 186], "ζ = 1/4*": [-19, -19, -12, -12, 8, 8, 21, 37, 43, 56, 56, 90, 95, 95, 105, 105, 138, 146, 161, 177, 177, 177, 187, 187], "ζ = 1/2*": [-20, -20, -11, -11, 16, 16, 32, 37, 49, 56, 56, 82, 95, 95, 105, 105, 138, 151, 158, 175, 176, 176, 187, 187], "ζ = 3/4*": [-21, -21, -11, -11, 21, 21, 32, 35, 56, 56, 62, 77, 96, 96, 105, 105, 138, 148, 161, 171, 175, 175, 188, 188], "ζ = 1": [-21, -21, -11, -11, 23, 23, 32, 32, 56, 56, 72, 72, 96, 96, 105, 105, 142, 142, 166, 166, 174, 174, 188, 188]}}, "density_of_states": {"bin_width_cm-1": 20, "percent_of_modes": [6, 11, 11, 10, 9, 12, 7, 12, 7, 7, 4], "percent_imaginary": 3.1}, "mean_frequency_cm-1": null, "zero_point_energy_meV_per_atom": null, "vibrational_entropy_J_per_K_mol_atoms": null, "isochoric_heat_capacity_J_per_K_mol_atoms": null}, "ground_state": {"method": "r²SCAN+rVV10", "program": "our DFT code", "energy_above_hull_meV_per_atom": 38, "magnetic_order": "antiferromagnetic"}, "notes_on_the_results": {"notes": ["There are imaginary modes at 4 of the 6 wavevectors that were calculated. The lowest calculated mode is 44i cm⁻¹ at q = (1/2, 1/2, 0). It has 96% of its kinetic energy on Se, and moves the atoms mostly perpendicular to c. Se moves furthest. So the crystal would distort at 0 K, unless zero-point motion prevents it. Heat can make such a structure stable, which harmonic phonons can't show.", "The sums over the modes don't count as values, since they need every mode to be real. With every imaginary mode, which is 3.1% of all, taken as a real one of the same size, the sums over the zone give a mean frequency of 99 cm⁻¹, a zero-point energy of 18.5 meV per atom, and at 298 K an entropy of 49.9 and a heat capacity of 24.3 J/(K·mol of atoms). The lowest gap in the spectrum runs from 127 to 133 cm⁻¹.", "The forces are those of its calculated antiferromagnetic order at 0 K.", "The remaining notes are on the crystal's structure and ground state.", "The crystal lies 38 meV per atom above another structure of this formula, one from Alexandria in space group P-42_1m.", "At its size, the gap in r²SCAN+rVV10 is typically 20 to 40% too narrow, by our tests, and can be under half the real one."]}, "run_times": {"this_property": ["Our DFT code, r²SCAN+rVV10 single point, 111 runs (spin-polarised): from 30 s (16 atoms, 128 k-points) to 2.2 min (32 atoms, 64 k-points) on 16 vCPUs (AMD EPYC), summing to 2.5 h.", "Our DFT code, PBEsol single point (16 atoms, 36 k-points, spin-polarised): 23 s on 4 vCPUs (AMD EPYC).", "Our DFT code, PBEsol single point, 2 runs (16 atoms, spin-polarised): 31 s (90 k-points) and 36 s (128 k-points) on 16 vCPUs (AMD EPYC).", "Our DFT code, PBEsol relaxation (16 atoms, 48 k-points, spin-polarised, 6 steps): 38 s on 16 vCPUs (AMD EPYC).", "Our DFT code, PBEsol single point with band energies, 2 runs (16 atoms, 90 k-points, spin-polarised): 30 s (bands at 5 k-points) and 75 s (bands at 120 k-points) on 16 vCPUs (AMD EPYC).", "Our DFT code, PBEsol DFPT permittivity and Born charges with their ground state (16 atoms, 90 k-points, further k-points of its own for the field's response, spin-polarised): 9.8 min on 16 vCPUs (AMD EPYC).", "phonopy, phonon spectrum and thermal properties from given force constants (8 atoms): 2 s on 4 vCPUs (AMD EPYC).", "phonopy, phonon density of states from given force constants (8 atoms): 1 s on 4 vCPUs (AMD EPYC).", "phonopy, phonon dispersion from given force constants (8 atoms): 1 s on 4 vCPUs (AMD EPYC).", "Together these used 43 vCPU-hours."]}}